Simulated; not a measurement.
{"formula": "Sr4AgGa", "space_group": "P4/mmm", "property": "magnetic ground state among collinear orders", "method": {"name": "r²SCAN", "program": "dft", "known_error": "On metals with no moment on V to Ni or in an f shell in our tests, it told rightly whether a magnet has a net moment or is an antiferromagnet in 4 of 7, gave moments to 7 of 18 that have no magnetic order, and made weak magnets' moments several times too large. Its competing phases and elements may have used any of our builds. Put on one zero, their energies agreed within 0.13 meV per atom in nine of ten, but about one magnetic run in fifty ended in another state."}, "notes": ["The moments are spins alone, and a site's is that within a sphere whose radius is about 0.4 of its atom's shortest bond.", "A label such as Sr2 counts that element's sites, in the structure's order.", "r²SCAN can give a metal moments that are too large, or that the real one lacks, and can choose the wrong order."], "caution": "Some of these results are doubtful; see the notes after them.", "values": {"magnetic_order": "antiferromagnetic", "kind_of_order_is_decided_in_this_method": true, "net_moment_μB_per_formula_unit": 0.0, "site_moments_μB": {"Sr2": [0.05, -0.05], "Ga": [0.14, -0.14]}, "list_of_orders": [{"order": "the ground state's order (spins opposed in all of the Ga–Ga pairs at 14.67 Å)", "energy_meV_per_magnetic_atom": -16.2}, {"order": "parallel spins", "energy_meV_per_magnetic_atom": 0}, {"order": "no moments", "energy_meV_per_magnetic_atom": 36}]}, "structure": {"cell": {"a": 3.946, "c": 14.538}, "sites": [["Sr", "2g", 0, 0, 0.3716], ["Sr", "2h", 0.5, 0.5, 0.1305], ["Ag", "1a", 0, 0, 0], ["Ga", "1d", 0.5, 0.5, 0.5]], "relaxed_in": "r²SCAN", "starting_structure": "a calculated one from the Alexandria database"}, "ground_state": {"method": "r²SCAN", "program": "dft", "energy_above_hull_meV_per_atom": 35}, "notes_on_the_results": {"notes": ["By their coarse meshes of k-points, the list's energies can be several meV off.", "Spins are parallel out to 14.23 Å, and opposed in all of the Ga–Ga pairs at 14.54 Å and in all at 15.06 Å. The spins form alternating (001) layers, 14.5 Å apart.", "This is the lowest state found from seven collinear starts. The list's distances and energies, per Ga, are from rougher runs with fewer k-points, on the structure relaxed from parallel spins. With the two compared states relaxed and with the full k-points, this state lies 21 meV per Ga below parallel spins. Most of the moment lies outside the spheres of the atoms that count as magnetic, so these energies aren't couplings between those atoms' spins."]}}